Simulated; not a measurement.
{"property": "energy of a planar fault", "host": "GaAs", "host_structure": "zinc-blende", "fault": "intrinsic stacking fault on (1 1 1)", "condition": "10×10²⁰ free electrons per cm³", "series": ["The intrinsic stacking fault on (1 1 1) in zinc-blende GaAs, by free carriers"], "definition": "The energy is the excess over the perfect crystal, for each unit of the fault's area. The carriers have a uniform background of opposite charge in place of dopants, in the neutral crystal's lattice. The smearing weakens their binding, and a deep level can draw only on the carriers of this short cell.", "method": "r²SCAN, with plane waves and PAW, in a periodic cell of 28 atoms with no vacuum, and one fault in its 46 Å. The stacking defines the structure, so none was searched for. The atoms and the cell relaxed along the normal, keeping the threefold symmetry. The plane waves faded out smoothly about a cutoff of 390 eV, with Gaussian smearing of 0.1 eV, and energies are taken to zero width. It was relaxed on 13×13×1 k-points, and its energy is on 25×25×2. The DFT code's search for lower electronic states ran on each final structure, and included magnetic ones. HSE06, PBEsol and LDA repeated it as single points on r²SCAN's structures, at 300, 300 and 300 eV. The structures were scaled by 0.999 for PBEsol and 0.989 for LDA, which brings the pure host to that functional's own volume. HSE06 took the coarser mesh, and its energies add r²SCAN's change from that to the finer one. There is no spin–orbit coupling, and no vibration or temperature. Neighbours are listed out to 2.99 Å, or to 1.22 times the nearest one's distance if that is more.", "known_errors": "Against measured intrinsic, I2 and single Shockley faults in 20 semiconductors, the median error was 10% (6 mJ/m²) in r²SCAN, 11% in HSE06, 18% in PBEsol and 29% in LDA. r²SCAN missed by a factor of 1.7 to 4.6 in ZnO, where it was low, and in GaN, InN, BeO, ZnS and ZnSe, where it was high. Other stackings' energies weren't checked. Cells half as long again moved 14 faults' energies by 1.2 mJ/m² (0.5%) on average, and at most by 9 (2.5%). The effect of strain or of carriers hasn't been checked against measurements.", "fault_energy_mJ_per_m2": {"r2SCAN": 42.6, "HSE06": 38.0, "PBEsol": 40.4, "LDA": 39.7}, "agreement": "The methods agree on the sign. They span 4.6, or 11% of their mean size.", "at_the_fault_r2SCAN": {"energy_for_each_cell_of_the_plane_meV": 37.0, "area_of_that_cell_ang2": 13.91, "on_the_coarser_mesh_mJ_per_m2": 41.3, "expansion_along_the_normal_ang": 0.012, "layers_by_cubic_or_hexagonal_stacking": "cccccchhcccccc", "nearest_inequivalent_atoms": [{"element": "As", "height_ang": -3.69, "stacking": "cubic", "neighbours_ang": "1 Ga at 2.448, 3 Ga at 2.455", "bader_charge_e": -0.79}, {"element": "Ga", "height_ang": -2.87, "stacking": "hexagonal", "neighbours_ang": "4 As at 2.456", "bader_charge_e": 0.74}, {"element": "As", "height_ang": -0.41, "stacking": "hexagonal", "neighbours_ang": "3 Ga at 2.454, 1 Ga at 2.459", "bader_charge_e": -0.79}, {"element": "Ga", "height_ang": 0.41, "stacking": "hexagonal", "neighbours_ang": "3 As at 2.454, 1 As at 2.463", "bader_charge_e": 0.74}, {"element": "As", "height_ang": 2.87, "stacking": "hexagonal", "neighbours_ang": "3 Ga at 2.453, 1 Ga at 2.463", "bader_charge_e": -0.79}, {"element": "Ga", "height_ang": 3.69, "stacking": "cubic", "neighbours_ang": "4 As at 2.453", "bader_charge_e": 0.74}]}, "perfect_crystal_r2SCAN": {"space_group": "F-43m (216)", "unstrained_cell_to_which_the_indices_refer": {"a_ang": 5.668, "b_ang": 5.668, "c_ang": 5.668, "alpha": 90.0, "beta": 90.0, "gamma": 90.0}, "bulk_modulus_at_fixed_shape_and_sites_GPa": 72, "unstrained_gap_eV": 0.96, "atoms": [{"element": "As", "neighbours_ang": "4 Ga at 2.454", "bader_charge_e": -0.78}, {"element": "Ga", "neighbours_ang": "4 As at 2.454", "bader_charge_e": 0.74}]}, "structure_r2SCAN": {"space_group": "P3m1 (156)", "cell_ang": [[4.008, 0.0, 0.0], [2.004, 3.471, 0.0], [0.0, 0.0, 45.826]], "atoms_ang": ["Ga 0.000 0.000 -0.005", "As 0.000 0.000 2.449", "Ga 4.008 2.314 3.268", "As 4.008 2.314 5.722", "Ga 2.004 1.157 6.542", "As 2.004 1.157 8.996", "Ga 0.000 0.000 9.816", "As 0.000 0.000 12.269", "Ga 4.008 2.314 13.089", "As 4.008 2.314 15.541", "Ga 2.004 1.157 16.361", "As 2.004 1.157 18.808", "Ga 0.000 0.000 19.629", "As 0.000 0.000 22.087", "Ga 2.004 1.157 22.905", "As 2.004 1.157 25.368", "Ga 0.000 0.000 26.184", "As 0.000 0.000 28.637", "Ga 4.008 2.314 29.455", "As 4.008 2.314 31.910", "Ga 2.004 1.157 32.727", "As 2.004 1.157 35.181", "Ga 0.000 0.000 36.000", "As 0.000 0.000 38.455", "Ga 4.008 2.314 39.274", "As 4.008 2.314 41.728", "Ga 2.004 1.157 42.547", "As 2.004 1.157 45.001"]}, "run_times": ["r²SCAN relaxation of the perfect crystal, in the DFT code (2 atoms): 9 s on 8 vCPUs (AMD EPYC).", "r²SCAN relaxation of a fault, with single points of it and of the perfect crystal, in the DFT code (28 atoms): 323 s on 16 vCPUs (AMD EPYC).", "HSE06 single points on r²SCAN's structures, in the DFT code (28 atoms): 34 s on one H200.", "PBEsol search for the perfect crystal's volume, in the DFT code (2 atoms): 3 s on 8 vCPUs (AMD EPYC).", "PBEsol single points on r²SCAN's structures, in the DFT code (28 atoms): 161 s on 16 vCPUs (AMD EPYC).", "LDA search for the perfect crystal's volume, in the DFT code (2 atoms): 4 s on 8 vCPUs (AMD EPYC).", "LDA single points on r²SCAN's structures, in the DFT code (28 atoms): 160 s on 16 vCPUs (AMD EPYC)."]}